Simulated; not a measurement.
{"formula": "La4Ga2O", "space_group": "I4/mmm", "property": "phonon-limited electrical resistivity", "method": {"name": "An attempt at harmonic phonons and their coupling to the electrons by linear response in r²SCAN, without spin–orbit coupling", "program": "dft", "known_error": "In our tests, several metals that have been made had an imaginary phonon in PBEsol, and of the 48 that didn't, three had one in r²SCAN."}, "structure": {"cell": {"a": 4.863, "c": 16.47}, "sites": [["La", "4c", 0, 0.5, 0], ["La", "4e", 0, 0, 0.1803], ["Ga", "4e", 0, 0, 0.366], ["O", "2a", 0, 0, 0]], "relaxed_in": "r²SCAN", "starting_structure": "a calculated one from the Alexandria database"}, "values": {"resistivity_300K_microohm_cm": null}, "ground_state": {"method": "r²SCAN", "program": "dft", "energy_above_hull_meV_per_atom": 71, "magnetic_order": "none"}, "notes_on_the_results": {"notes": ["No value is given. In r²SCAN it has an imaginary harmonic phonon, of 3.5i meV at q = (0.33, 0.33, 0) in the reciprocal axes of the cell that is given. The crystal may distort, or be held by its atoms' own motion, or the functional may be wrong. A mode this small can also come from too few k-points. In that phonon, La has 51% of the atoms' mean square displacement, O 34% and Ga 15%. That displacement is 52% along c and 48% in the plane of a and b. Of the mean square motion between La and its nearest neighbours (O and Ga), 28% is along the bonds and the rest across them."]}, "run_times": {"this_property": ["r²SCAN single point, 2 runs (7 atoms): 5 s (75 k-points) and 14 s (512 k-points) on 4 vCPUs (Intel Xeon 6975P-C).", "r²SCAN relaxation (7 atoms, 243 k-points, 2 steps): 18 s on 4 vCPUs (Intel Xeon Platinum 8175M).", "r²SCAN DFPT electron–phonon coupling with its ground state, Boltzmann resistivity and Eliashberg equations, stopped early after an imaginary phonon (7 atoms, 243 k-points, 9-point q-mesh): 76 s on 60 vCPUs (Intel Xeon).", "Together these used 78 vCPU-minutes."]}}